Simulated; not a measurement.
{"formula": "LiAsSe2", "space_group": "Cc", "property": "point defect", "of": {"defect": "Li vacancy"}, "method": {"name": "r²SCAN supercell at one k-point, searched from several starting structures in PBEsol, corrected for its size, and set against HSE06's band edges", "program": "VASP 6.6.1, with our DFT code for the band edges and the permittivity, and pydefect 0.10.1 for the correction", "known_error": "This sort of defect wasn't checked systematically, but donors' levels deeper than 0.1 eV were 0.4 eV from measured ones on average, and anion vacancies' 0.6 eV, and localised holes were up to 0.8 eV too deep; formation energies were 0.5 eV off for Schottky and Frenkel pairs, nearly all in halides, and a like calculation of neutral oxygen vacancies was 0.8 eV off."}, "notes": ["Charges from +1 to −1 were calculated, in a supercell of 48 atoms whose images lie 10.7 Å apart. There, at one mean-value k-point, away from Γ, VASP relaxed eight defect structures with PBEsol, and then, with r²SCAN, the best at each charge that the defect held. A relaxation stops, often at its first step in the second functional, once it is predicted to gain under 4 meV more in the first or 8 meV in the second, and that gain is counted. One that runs out of steps may have up to 50 meV left. The size correction (after Kumagai and Oba) uses a static permittivity of 10.9 to 18.7 by axis."], "caution": "Some of these results are doubtful; see the notes after them.", "values": {"host_band_gap_eV": 1.28, "stable_charges": [1, 0, -1], "further_charges_may_be_stable": true, "transition_levels": [{"charges": "+1/0", "above_valence_band_eV": null, "below_conduction_band_eV": null}, {"charges": "0/-1", "above_valence_band_eV": 0.36, "below_conduction_band_eV": 0.93, "kind": "hole localised at the defect"}], "formation_energy_with_fermi_level_at_valence_band_top_eV": {"+1": 0.95, "0": 0.96, "-1": 1.32}, "formation_energy_with_fermi_level_in_mid_gap_eV": 0.68, "growth_for_these_energies": {"favours_the_defect": "most", "chemical_potentials_from_elements_at_0_K_eV": {"Li": -2.2}, "in_equilibrium_with": ["elemental Se", "solid As₂Se₃ from the Materials Project"]}, "opposite_growth": {"chemical_potentials_from_elements_at_0_K_eV": {"Li": -2.01}, "in_equilibrium_with": ["elemental As", "solid Li₂Se from the Materials Project"], "adds_to_formation_energy_eV": 0.19}, "unpaired_electrons": {"+1": 0, "0": 1, "-1": 0}, "capture_of_a_carrier": {"charge_before": 0, "captures": "electron", "zero_phonon_line_eV": 0.93, "relaxation_energy_eV": 0.5, "mean_phonon_energy_meV": 21, "huang_rhys_factor": 24.0, "classical_barrier_to_nonradiative_capture_eV": 0.09, "emission_peak_if_radiative_eV": 0.42, "emission_width_at_300_K_eV": 0.39}}, "structure": {"cell": {"a": 12.48, "b": 5.612, "c": 5.637, "beta": 112.72}, "sites": [["Li", "4a", 0, 0.2323, 0], ["As", "4a", 0.2155, 0.283, 0.6711], ["Se", "4a", 0.0136, 0.2634, 0.5193], ["Se", "4a", 0.2574, 0.2869, 0.2768]], "relaxed_in": "r²SCAN", "starting_structure": "a measured one from the Crystallography Open Database"}, "ground_state": {"method": "r²SCAN", "program": "our DFT code", "energy_above_hull_meV_per_atom": 0, "magnetic_order": "none"}, "notes_on_the_results": {"notes": ["Aligned by the mean electrostatic potential, HSE06's valence-band top lies 0.21 eV below r²SCAN's, and its conduction-band bottom 0.15 eV above r²SCAN's, whose gap is 0.92 eV with the supercell's settings. Unless it is said below, a deep level stays put while those edges move, so its depth changes by that edge's shift.", "The level (+1/0) isn't settled, since if the localised hole comes out too deep, it comes out too near the valence band. The crossing (+1/−1) doesn't depend on that, and lies 0.18 eV above the valence-band top. At the level (0/−1) the hole is localised on a pair of Se that were 3.82 Å apart. Its energy is taken from the orbital that it empties, in the distorted cell with that orbital filled, since r²SCAN would spread it out, and moves with the valence-band top from r²SCAN to HSE06.", "At a charge of −1, its 6 nearest Se (at first 2.79 to 3.00 Å away) move about 0.05 Å outwards. At a charge of +1, one Se atom nearby moves 1.2 Å towards the site, and then has 1 Se at 2.39 Å and 2 As at 2.54 to 2.63 Å. At a charge of 0 the defect has the localised hole. It is shared by two Se, which close from 3.82 to 3.27 Å and hold 39% and 26% of its orbital.", "At a charge of 0 the defect can capture an electron from the conduction-band bottom, which frees 0.93 eV. The atoms then move, by 4.6 amu^½ Å in mass-weighted distance, and give 0.50 eV to phonons, so the emission peaks at 0.42 eV. Of that relaxation, 0.11 eV is the correction for the cell's size, mostly for the ions' polarisation beyond it. The motion and its forces are only those within the cell. By the forces that set off that motion, the phonons' mean energy is 21 meV, and so the Huang–Rhys factor is 24. That makes the band 0.24 eV wide at half its height in the cold, and 0.39 eV at 300 K. The two states' parabolas cross 0.09 eV up, which is the classical barrier to capture without light. Any error in HSE06's gap passes into these energies. Stiff modes rule the phonons' mean energy, so the Huang–Rhys factor is a lower bound. In our tests in GaN, this method's emission peaks were 0.15 to 0.9 eV too low.", "With the Fermi level at the valence-band top, As on Li's site and a distant vacancy of As together cost 1.1 eV less, so there this vacancy may turn into such a pair.", "These numbers aren't settled, and are only for information. Counted from the valence-band top, the runs put the level (+1/0) at 0.01 eV.", "The charge 0 is stable by only 0.17 eV, which is within this method's error, so it may not be stable at all. Only the nearest neighbours are listed, so longer bonds may be left out.", "The remaining notes are on the crystal's structure and ground state.", "Learned potentials relaxed some other structures of this formula and put them higher, and DFT didn't calculate them, so one may still be lower.", "At its size, the gap in r²SCAN is typically 20 to 40% too narrow, by our tests, and can be under half the real one."]}, "run_times": {"this_property": ["Our DFT code, r²SCAN single point (8 atoms, 48 k-points): 11 s on 4 vCPUs (AMD EPYC).", "Our DFT code, HSE06 single point with band energies (8 atoms, 100 k-points, bands at 3 k-points): 2.2 min on 16 vCPUs (AMD EPYC).", "Our DFT code, r²SCAN single point with band energies (8 atoms, 5×5×5 k-mesh, bands at 4 k-points): 14 s on 4 vCPUs (AMD EPYC).", "Our DFT code, r²SCAN DFPT Γ-point phonons, permittivity and Born charges with their ground state (8 atoms, 128 k-points, 432-point k-mesh for the density and further k-points of its own for the field's response): 2.6 min on 16 vCPUs (AMD EPYC).", "pydefect, finite-size charge corrections, 13 runs: 3 to 5 s each on 4 vCPUs (AMD EPYC), summing to 52 s.", "Its runs, timed or not, include those on the perfect crystal, and any on an element, but not those behind its hull of competing phases."]}}